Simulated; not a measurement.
{"formula": "MgZnSeS", "space_group": "R3m", "property": "lattice thermal conductivity", "of": {"temperature_K": 600}, "method": {"name": "the phonons' Boltzmann equation with three-phonon, four-phonon and isotope scattering, and wave-like tunnelling between branches, on forces from r²SCAN", "program": "The DFT code, phono3py 4.13 and FourPhonon 1.3, with our own scripts for the force constants", "known_error": "In our test of r²SCAN near 300 K on 44 crystals that are bonded in three dimensions, it lay typically 13% above single crystals' measured values and 50% above polycrystals', and one in ten was off by a factor of 2."}, "notes": ["Mg and Zn are ordered here on sites with like surroundings, over which a real sample may mix them at random. The conductivity is the ordered model's. Scattering by disorder is left out, so the disordered alloy's may be several times lower, above all where it mixes unlike masses.", "The conductivity is a mean over directions, for the perfect lattice as it is at 0 K, whether or not that survives to this temperature.", "The force constants were fitted to the forces in 150 randomly displaced supercells, with Born charges found by perturbation theory with r²SCAN.", "The strongest bonds set the cubic forces' share, which says little of a loosely held atom.", "The carriers' medians are weighted by the heat that each mode carries, and that of the free path needn't be the product of the other two. These medians follow whichever modes still carry the heat, so more scattering can raise them.", "Branches are counted from the lowest at each wavevector.", "The phonons' mesh has 3,249 wavevectors, and a listed mode's share of the heat is that of all its equivalent wavevectors together. The modes nearest Γ also stand for the longer waves that the mesh misses, so their shares, and those of the lowest frequencies, depend on the mesh. The four-phonon rates are sampled at random, so the lifetime and share of a mode that is scattered mostly that way can be far off.", "Tunnelling between branches is in the conductivity, and is left out of the shares of the heat and of the medians.", "The grains' walls are taken to scatter every phonon. The values by axis within one grain have the bulk crystal's tunnelling.", "Wavevectors q are in the reciprocal axes of the conventional cell.", "The remaining notes are on the crystal's structure and ground state.", "The gap in r²SCAN is typically 20 to 30% too narrow, by our tests."], "values": {"conductivity_W_per_m_K": 7.4, "conductivity_by_axis_W_per_m_K": {"a": 8.1, "b": 8.1, "c": 6.1}, "isotopically_pure_conductivity_W_per_m_K": 7.5, "conductivity_in_100_nm_grains_W_per_m_K": 4.9, "conductivity_by_axis_within_one_100_nm_grain_W_per_m_K": {"a": 5.6, "b": 5.6, "c": 3.3}, "frequency_below_which_heat_is_carried_in_100_nm_grains_cm-1": {"50%": 70, "90%": 154}, "percent_of_heat_by_the_lowest_three_branches_in_100_nm_grains": 66, "lattice_thermal_diffusivity_mm2_per_s": 4.2, "isochoric_heat_capacity_MJ_per_m3_K": 1.78, "heat_carriers": {"median_free_path_nm": 38, "median_speed_km_per_s": 2.5, "median_lifetime_ps": 16, "percent_of_heat_capacity_that_carries_half_the_heat": 2.1}, "frequency_below_which_heat_is_carried_cm-1": {"50%": 54, "90%": 138}, "percent_of_heat_by_frequency_cm-1": {"0 to 20": 8, "20 to 40": 27, "40 to 60": 20, "60 to 80": 16, "80 to 100": 8, "100 to 120": 6, "120 to 140": 6, "140 to 160": 4, "160 to 180": 2, "over 180": 4}, "percent_of_heat_by_branch": {"1": 26, "2": 31, "3": 20, "4": 11, "5": 8, "6": 2, "7 to 12": 3}, "modes_that_carry_the_most_heat": [{"branch": 2, "at": "q = (1/19, 0, 0)", "equivalent_wavevectors": 6, "frequency_cm-1": 13, "speed_km_per_s": 2.7, "lifetime_ps": 210, "percent_of_heat": 3.0}, {"branch": 3, "at": "q = (1/19, 0, 0)", "equivalent_wavevectors": 6, "frequency_cm-1": 27, "speed_km_per_s": 5.2, "lifetime_ps": 50, "percent_of_heat": 2.7}, {"branch": 2, "at": "q = (1/19, 0, 1/3)", "equivalent_wavevectors": 6, "frequency_cm-1": 21, "speed_km_per_s": 2.8, "lifetime_ps": 140, "percent_of_heat": 2.2}, {"branch": 3, "at": "q = (0, 0, 1/3)", "equivalent_wavevectors": 2, "frequency_cm-1": 31, "speed_km_per_s": 5.4, "lifetime_ps": 82, "percent_of_heat": 2.0}, {"branch": 3, "at": "q = (1/19, 0, 1/3)", "equivalent_wavevectors": 6, "frequency_cm-1": 36, "speed_km_per_s": 4.6, "lifetime_ps": 44, "percent_of_heat": 1.8}, {"branch": 1, "at": "q = (1/19, 0, 0)", "equivalent_wavevectors": 6, "frequency_cm-1": 12, "speed_km_per_s": 2.6, "lifetime_ps": 140, "percent_of_heat": 1.8}, {"branch": 2, "at": "q = (1/19, 1/19, 1/3)", "equivalent_wavevectors": 12, "frequency_cm-1": 28, "speed_km_per_s": 2.9, "lifetime_ps": 61, "percent_of_heat": 1.6}, {"branch": 3, "at": "q = (0, 1/19, 1/3)", "equivalent_wavevectors": 6, "frequency_cm-1": 38, "speed_km_per_s": 4.6, "lifetime_ps": 36, "percent_of_heat": 1.5}], "heat_capacity_weighted_anharmonic_linewidth_percent_of_frequency": 2.5, "that_linewidth_without_four_phonon_scattering_percent": 1.4, "cubic_forces_at_classical_thermal_displacements_percent_of_harmonic": 29, "four_phonon_percent_of_heat_carrying_phonons_scattering": 23, "tunnelling_percent_of_conductivity": 2}, "structure": {"cell": {"a": 4.011, "c": 19.619}, "sites": [["Mg", "3a", 0, 0, 0], ["Zn", "3a", 0, 0, 0.4923], ["Se", "3a", 0, 0, 0.8683], ["S", "3a", 0, 0, 0.3731]], "relaxed_in": "r²SCAN", "starting_structure": "a calculated one from the Alexandria database"}, "ground_state": {"method": "r²SCAN", "program": "dft", "energy_above_hull_meV_per_atom": 26, "magnetic_order": "none"}, "notes_on_the_results": {"notes": ["The conductivity would be 33% higher without four-phonon scattering, and 3% lower in the relaxation-time approximation.", "Our own correction for the longest sound waves, which phono3py's mesh samples poorly, gives 9% of the conductivity.", "Tunnelling isn't calculated again for the mean values without four-phonon scattering, with one isotope of each element and in grains, but is held at 0.15 W/(m K).", "By the fitted force constants, the lowest optical mode at Γ is 72 cm⁻¹, moving the atoms mostly perpendicular to c, with 39% of its kinetic energy on S, 33% on Mg, 15% on Zn and 13% on Se; and the lowest mode of the waves that double the cell, at q = (0, 0, 3/2), is 38 cm⁻¹, moving the atoms mostly perpendicular to c, with 48% of its kinetic energy on Se and 46% on Zn. Under 40 cm⁻¹ the fit can be off by tens of cm⁻¹, and can hide a weak instability.", "A separate calculation of its harmonic spectrum, by frozen waves, found no imaginary mode at its own wavevectors."]}, "run_times": {"this_property": ["Drawing of randomly displaced supercells: 1 s on 4 vCPUs (Intel Xeon).", "r²SCAN single point, 20 runs: from 9 s (28 atoms, 16 k-points) to 20 s (32 atoms, 12 k-points) on 16 vCPUs, summing to 4.5 min.", "r²SCAN single point, 134 runs: from 8 s (16 atoms, 2×2×2 k-mesh) to 36 s (24 atoms, 18 k-points) on 4 vCPUs (AMD EPYC), summing to 42 min.", "r²SCAN DFPT permittivity and Born charges with their ground state (4 atoms, 196 k-points, further k-points of its own for the field's response): 22 s on 4 vCPUs (AMD EPYC).", "phono3py and FourPhonon, phonon Boltzmann transport with three-phonon scattering and randomly sampled four-phonon processes, after a fit of force constants to given forces (4 atoms, 3,249 three-phonon q-points): 2.6 min on 16 vCPUs (AMD EPYC).", "Together these used 4.7 vCPU-hours."]}}